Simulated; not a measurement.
{"property": "core-level binding energies and their shifts (XPS)", "surface": "hydroxylated wurtzite ZnO(0001), with 5.6 bridging OH per nm²", "species": "HfCp(NMe2)3 ((cyclopentadienyl)tris(dimethylamido)hafnium), adsorbed whole. Its Hf is bonded to 2 O of the surface; 1 of its N is bonded to 1 Zn of the surface. Within the adsorbate 2 Hf–C bonds opened. Within the slab 6 Zn–O bonds opened.", "structure_from": "r²SCAN+rVV10 in our DFT code relaxed it, after a search with a learned potential. It's the lowest structure found in which the adsorbate stays whole, and its reactions, which may lead lower, weren't searched for. In that functional it lies at -2.43 eV from the clean slab and the free adsorbate.", "series": ["Core levels after adsorption of compounds of Hf on hydroxylated wurtzite ZnO(0001), with 5.6 bridging OH per nm², changing the ligands", "Core levels after adsorption of HfCp(NMe2)3 on hydroxylated (0001) faces of semiconductors, changing the compound", "Core levels after adsorption of HfCp(NMe2)3 on hydroxylated crystalline oxides, changing the oxide"], "slab": "The slab was cut from the bulk crystal, with 4 bilayers, of which the lowest 2 are held. It has one OH for every two top Zn, at places that were sought with the learned potential PET-MAD and ranked in r²SCAN+rVV10. Its back has H on half of the O, which fills its bands. Here its cell has 35 H, 54 O, 48 Zn, Hf, 11 C and 3 N in all, on 1.08 nm², which makes 0.92 of the added species per nm². The slab is undoped, so the field of the crystal's spontaneous polarisation isn't screened by carriers.", "definition": "A binding energy is the energy that takes one electron out of that atom's core shell, with the other electrons relaxed and the nuclei held, as in the main line of an X-ray photoelectron spectrum (XPS). It counts from the clean face's vacuum level, with the substrate's own lines held where they are on the clean face, as spectra are aligned in practice. A measured spectrum counts from the sample's Fermi level, and so lies several eV lower, so it's the distances between the lines here, the substrate's included, that compare with one. A shift is this line less the other, so that a positive one is a higher binding energy. Its initial-state part is the change in the depth of the shell's Kohn–Sham level without a hole, and its final-state part is the rest, which is negative where the hole is better screened. Satellites, multiplets and vibrations are left out.", "method": "Plane-wave PAW DFT in VASP 6.6.1, in r²SCAN, HSE06 and PBEsol, all on that one structure, with a cutoff of 450 eV, real-space projectors, Gaussian smearing of 0.05 eV, the Γ point, and the Coulomb kernel cut off across the vacuum. The PAW files are H, O, Zn, Hf_sv_GW, C and N_GW. Each energy is the difference of two self-consistent total energies, with and without the hole (ΔSCF). The hole is spherical and has no spin, and the rest of the core is frozen. The runs have no spin. The electron leaves the slab. Our own classical correction turns the thin slab, with a hole in every cell, into a thick solid with one hole. It treats the hole as a charge in a layered dielectric (after Komsa and Pasquarello, Phys. Rev. Lett. 110, 095505, 2013), whose permittivity is the slab's own answer to a field in r²SCAN. With a hole the bands' fillings are held, with few or no empty bands, so VASP's warnings of too few bands and of their order are expected. The energy is minimised until a step gains under 3 meV, or for at most 16 steps (twice, if those still gain over 30), in PBEsol from the ground state's orbitals, and then in each other functional from the last one's. That aims at the state which grows out of the ground state, though where the hole pulls an empty level down, electrons can drift into it. Charges are Bader's, from critic2, and count the hole's own. They're only a rough guide to a shift, since a hole makes its atom's basin swell, and the border between two atoms of one element moves easily. So a species' gain of Bader electrons overstates what the hole draws from the slab, most of all where its atom is bonded to the surface. A bond here is a distance within about 0.4 Å of the sum of two covalent radii.", "scale": "The calculation gives only differences, so each functional is made to match one measured line of each element, which no shift depends on: Hf 4f7/2 at 14.2 eV from the Fermi level in hafnium (as given by the X-Ray Data Booklet), with HSE06 made to match r²SCAN on HfCl4 gas instead; N 1s at 405.52 eV in NH3 gas (as given by Jana and Herbert, 2023); C 1s at 290.84 eV in CH4 gas (as given by Wang and Chong, 2025); Zn 2p3/2 at 1021.8 eV from the Fermi level in zinc (as given by the X-Ray Data Booklet), with HSE06 made to match r²SCAN on ZnMe2 gas instead; O 1s at 539.9 eV in H2O gas (as given by Ozaki et al., 2016). ", "known_errors": "Our lab check was on OH, water and small molecules on oxides, half of them on TiO₂. r²SCAN missed 14 measured shifts between two lines of one element in one sample by 0.30 eV on average, or 11% of their mean size (HSE06 by 0.31 eV and PBEsol by 0.29 eV), and by 1.1 at most, and had the right sign in 14 of the 14 of 0.2 eV or more. It missed 4 distances between lines of unlike elements by 0.34 eV on average, or 0.16% (HSE06 by 0.26 eV and PBEsol by 0.53 eV), and by 0.5 at most. That met our own marks. It had no case like this one, with such a species on this sort of substrate, so these values' errors may be larger. A transition metal's own line in a compound is less sure: r²SCAN missed 6 measured shifts of Ti, Cr, Fe and Co between gases by 0.45 eV on average, or 18% (HSE06 by 0.30 eV). The scale of Hf and Zn is set in a metallic crystal, and carries over to other materials less well. On such scales r²SCAN's binding energies of gases were off from measurements by -0.1 to +0.1 eV for Sn, -1.2 to -0.3 eV for Ti, -1.1 to -0.3 eV for Cr, +0.3 to +0.4 eV for Fe and +0.2 to +0.9 eV for Co (at most 0.3%), and no other element was tested. A distance between such a line and another element's has that error too, and shifts between like compounds should be surer. On the molecules by which we chose the PAW files, r²SCAN's shifts differed on average from those of all-electron PySCF, whose whole core relaxes, by 0.04 eV for Hf (2%; 3 molecules; 0.25 eV in the final-state part alone), 0.04 eV for N (1%; 8 molecules; 0.02 eV in the final-state part alone), 0.05 eV for C (1%; 10 molecules; 0.03 eV in the final-state part alone), 0.14 eV for Zn (6%; 3 molecules; 0.29 eV in the final-state part alone) and 0.03 eV for O (2%; 8 molecules; 0.05 eV in the final-state part alone). In tests on a few insulators and semiconductors, a line moved by 0.03 eV on average and 0.16 at most with the holes twice as far apart, at the same coverage (21 holes, in PBEsol); by 0.03 eV on average and 0.10 at most with a thicker slab (9 holes, in PBEsol); by 0.01 eV on average and 0.08 at most with a finer k-mesh (15 holes, in PBEsol); by 0.03 eV on average and 0.13 at most with a cutoff of 600 eV and exact projectors (9 holes, in r²SCAN). Between our thin slabs of one compound, the distance of the substrate's own lines from each other varies by up to about 0.4 eV (0.7 in SrTiO₃). No shift of a surface species from a free molecule was checked against measurements, and such a one also has the error of the face's vacuum level. The lines are for this coverage, and include the field of the species in the other cells. In three PBEsol tests outside metals, a quarter of the coverage moved a line by 0.14 to 0.37 eV, or 14 to 27% of the species' change to the vacuum level. A line also depends on its structure: bonds 0.02 Å shorter moved one molecule's Hf 4f by 0.22 eV.", "doubts_on_the_structure": ["It counts as whole, but has 4 Hf–C bonds stretched by over 18%, and so has gone part of the way to a reaction."], "substrate": {"about": "Its own lines are of a hole on one atom near the clean slab's middle, which is only 5 Å under its outermost atoms, moved by their initial-state shifts to the mean of that element's atoms there.", "doubt": "This polar slab has a field of its own, which tilted the inner levels by about 0.14 eV a bilayer in a PBEsol test of one ending. That lowers the top's lines against the substrate's own by roughly 0.2 eV, which isn't taken out, and can be most of a shift.", "binding_energy_eV": {"Zn 2p3/2": {"r²SCAN": 1024.07, "HSE06": 1024.06, "PBEsol": 1024.09}, "O 1s": {"r²SCAN": 533.28, "HSE06": 533.11, "PBEsol": 533.52}}, "standard_deviation_of_those_atoms'_levels_in_r²SCAN_eV": {"Zn": 0.13, "O": 0.07}, "electronic_permittivity_in_the_slab's_middle_in_r²SCAN": 4.7, "change_of_the_vacuum_level_from_the_clean_face's_in_r²SCAN_eV": 1.98}, "lines": [{"line": "Hf 4f7/2", "atom": "Hf1", "which_is": "Hf in HfCp(NMe2)3, bonded to 3 N and C, and to 2 O of the surface", "atoms_like_it_with_itself": 1, "bond_lengths_ang": {"N": [2.07, 2.08, 2.31], "C": [2.46], "surface O": [2.17, 2.19]}, "height_over_the_clean_face's_outermost_heavy_atom_ang": 1.9, "binding_energy_eV": {"r²SCAN": 18.19, "HSE06": 18.11, "PBEsol": 18.02}, "shifts": [{"from": "free HfCp(NMe2)3's Hf bonded to 3 N and 5 C", "eV": {"r²SCAN": -2.25, "HSE06": -2.28, "PBEsol": -2.15}, "initial-state_part_in_r²SCAN_eV": -1.32, "final-state_part_in_r²SCAN_eV": -0.93}], "in_r²SCAN": {"bader_charge_without_and_with_the_hole_e": [2.48, 2.47], "species'_gain_of_bader_electrons_with_the_hole": 0.27, "correction_for_the_hole's_images_already_included_eV": 3.53}}, {"line": "N 1s", "atom": "N2", "which_is": "N in HfCp(NMe2)3, bonded to 2 C and Hf, and to Zn of the surface", "atoms_like_it_with_itself": 1, "bond_lengths_ang": {"C": [1.47, 1.47], "Hf": [2.31], "surface Zn": [2.02]}, "height_over_the_clean_face's_outermost_heavy_atom_ang": 1.0, "binding_energy_eV": {"r²SCAN": 400.96, "HSE06": 400.96, "PBEsol": 401.24}, "shifts": [{"from": "free HfCp(NMe2)3's N bonded to 2 C and Hf (the mean of 3 such atoms, at 402.88 eV in r²SCAN, which lie from 402.71 to 402.98)", "eV": {"r²SCAN": -1.92, "HSE06": -1.91, "PBEsol": -1.84}, "initial-state_part_in_r²SCAN_eV": -0.78, "final-state_part_in_r²SCAN_eV": -1.14}], "in_r²SCAN": {"bader_charge_without_and_with_the_hole_e": [-1.23, -1.19], "species'_gain_of_bader_electrons_with_the_hole": 0.23, "correction_for_the_hole's_images_already_included_eV": 3.36}}, {"line": "C 1s", "atom": "C3", "which_is": "C in HfCp(NMe2)3, bonded to 3 H and N", "atoms_like_it_with_itself": 4, "bond_lengths_ang": {"H": [1.09, 1.1, 1.1], "N": [1.45]}, "height_over_the_clean_face's_outermost_heavy_atom_ang": 4.5, "binding_energy_eV": {"r²SCAN": 287.86, "HSE06": 287.8, "PBEsol": 288.0}, "shifts": [{"from": "free HfCp(NMe2)3's C bonded to 3 H and N", "eV": {"r²SCAN": -2.89, "HSE06": -2.97, "PBEsol": -2.73}, "initial-state_part_in_r²SCAN_eV": -2.04, "final-state_part_in_r²SCAN_eV": -0.85}], "in_r²SCAN": {"bader_charge_without_and_with_the_hole_e": [0.39, -0.75], "species'_gain_of_bader_electrons_with_the_hole": 0.17, "range_of_the_like_atoms'_initial-state_shifts_from_this_one_eV": [-0.18, 0.22], "correction_for_the_hole's_images_already_included_eV": 3.79}}, {"line": "C 1s", "atom": "C4", "which_is": "C in HfCp(NMe2)3, bonded to 3 H and N", "atoms_like_it_with_itself": 2, "bond_lengths_ang": {"H": [1.09, 1.1, 1.11], "N": [1.47]}, "height_over_the_clean_face's_outermost_heavy_atom_ang": 1.4, "binding_energy_eV": {"r²SCAN": 288.19, "HSE06": 288.19, "PBEsol": 288.23}, "shifts": [{"from": "free HfCp(NMe2)3's C bonded to 3 H and N", "eV": {"r²SCAN": -2.56, "HSE06": -2.57, "PBEsol": -2.5}, "initial-state_part_in_r²SCAN_eV": -1.26, "final-state_part_in_r²SCAN_eV": -1.3}], "in_r²SCAN": {"bader_charge_without_and_with_the_hole_e": [0.31, -0.78], "species'_gain_of_bader_electrons_with_the_hole": 0.15, "correction_for_the_hole's_images_already_included_eV": 3.37}}, {"line": "N 1s", "atom": "N5", "which_is": "N in HfCp(NMe2)3, bonded to 2 C and Hf", "atoms_like_it_with_itself": 2, "bond_lengths_ang": {"C": [1.44, 1.45], "Hf": [2.07]}, "height_over_the_clean_face's_outermost_heavy_atom_ang": 3.4, "binding_energy_eV": {"r²SCAN": 399.89, "HSE06": 399.84, "PBEsol": 400.24}, "shifts": [{"from": "free HfCp(NMe2)3's N bonded to 2 C and Hf (the mean of 3 such atoms, at 402.88 eV in r²SCAN, which lie from 402.71 to 402.98)", "eV": {"r²SCAN": -2.98, "HSE06": -3.03, "PBEsol": -2.84}, "initial-state_part_in_r²SCAN_eV": -2.03, "final-state_part_in_r²SCAN_eV": -0.95}], "in_r²SCAN": {"bader_charge_without_and_with_the_hole_e": [-1.28, -1.2], "species'_gain_of_bader_electrons_with_the_hole": 0.18, "correction_for_the_hole's_images_already_included_eV": 3.63}}, {"line": "C 1s", "atom": "C6", "which_is": "C in HfCp(NMe2)3, bonded to H, 2 C and Hf", "atoms_like_it_with_itself": 1, "bond_lengths_ang": {"H": [1.09], "C": [1.43, 1.44], "Hf": [2.46]}, "height_over_the_clean_face's_outermost_heavy_atom_ang": 1.5, "binding_energy_eV": {"r²SCAN": 286.27, "HSE06": 286.26, "PBEsol": 286.49}, "shifts": [{"from": "free HfCp(NMe2)3's C bonded to H, 2 C and Hf", "eV": {"r²SCAN": -3.64, "HSE06": -3.75, "PBEsol": -3.48}, "initial-state_part_in_r²SCAN_eV": -2.44, "final-state_part_in_r²SCAN_eV": -1.2}], "in_r²SCAN": {"bader_charge_without_and_with_the_hole_e": [-0.3, -1.32], "species'_gain_of_bader_electrons_with_the_hole": 0.14, "correction_for_the_hole's_images_already_included_eV": 3.45}}, {"line": "C 1s", "atom": "C7", "which_is": "C in HfCp(NMe2)3, bonded to H and 2 C", "atoms_like_it_with_itself": 4, "bond_lengths_ang": {"H": [1.08], "C": [1.39, 1.42]}, "height_over_the_clean_face's_outermost_heavy_atom_ang": 3.3, "binding_energy_eV": {"r²SCAN": 286.24, "HSE06": 286.22, "PBEsol": 286.43}, "shifts": [{"from": "free HfCp(NMe2)3's C bonded to H, 2 C and Hf", "eV": {"r²SCAN": -3.7, "HSE06": -3.81, "PBEsol": -3.56}, "initial-state_part_in_r²SCAN_eV": -2.62, "final-state_part_in_r²SCAN_eV": -1.08}], "in_r²SCAN": {"bader_charge_without_and_with_the_hole_e": [-0.11, -1.23], "species'_gain_of_bader_electrons_with_the_hole": 0.15, "range_of_the_like_atoms'_initial-state_shifts_from_this_one_eV": [0.0, 0.22], "correction_for_the_hole's_images_already_included_eV": 3.54}}, {"line": "Zn 2p3/2", "atom": "Zn8", "which_is": "surface Zn bonded to 3 O, and to N of the species", "atoms_like_it_with_itself": 1, "bond_lengths_ang": {"O": [1.97, 2.07, 2.08], "species N": [2.02]}, "height_over_the_clean_face's_outermost_heavy_atom_ang": -1.0, "doubt": "Its energy was slow to settle, probably as electrons drifted into a level that the hole pulls down. So every functional's value may include some or all of that transfer, and a measured line may be split, or lie higher. ", "binding_energy_eV": {"r²SCAN": 1024.13, "HSE06": 1024.17, "PBEsol": 1024.11}, "shifts": [{"from": "the substrate's own line", "eV": {"r²SCAN": 0.06, "HSE06": 0.11, "PBEsol": 0.03}, "initial-state_part_in_r²SCAN_eV": 0.06, "final-state_part_in_r²SCAN_eV": 0.0}], "in_r²SCAN": {"bader_charge_without_and_with_the_hole_e": [1.25, 1.81], "correction_for_the_hole's_images_already_included_eV": 3.24}}, {"line": "O 1s", "atom": "O9", "which_is": "surface O bonded to H and Zn, and to Hf of the species", "atoms_like_it_with_itself": 2, "bond_lengths_ang": {"H": [0.98], "Zn": [1.96], "species Hf": [2.17]}, "hydrogen_bonds": ["donated to O, 1.87 Å from the H"], "height_over_the_clean_face's_outermost_heavy_atom_ang": 0.5, "binding_energy_eV": {"r²SCAN": 533.76, "HSE06": 533.64, "PBEsol": 533.9}, "shifts": [{"from": "the substrate's own line", "eV": {"r²SCAN": 0.48, "HSE06": 0.52, "PBEsol": 0.38}, "initial-state_part_in_r²SCAN_eV": -0.39, "final-state_part_in_r²SCAN_eV": 0.87}], "in_r²SCAN": {"bader_charge_without_and_with_the_hole_e": [-1.35, null], "correction_for_the_hole's_images_already_included_eV": 3.32}}, {"line": "Zn 2p3/2", "atom": "Zn10", "which_is": "surface Zn bonded to 4 O", "atoms_like_it_with_itself": 4, "bond_lengths_ang": {"O": [1.97, 1.98, 2.0, 2.09]}, "height_over_the_clean_face's_outermost_heavy_atom_ang": -1.3, "doubt": "Its energy was slow to settle, probably as electrons drifted into a level that the hole pulls down. So every functional's value may include some or all of that transfer, and a measured line may be split, or lie higher. ", "binding_energy_eV": {"r²SCAN": 1024.56, "HSE06": 1024.68, "PBEsol": 1024.51}, "shifts": [{"from": "the substrate's own line", "eV": {"r²SCAN": 0.49, "HSE06": 0.62, "PBEsol": 0.42}, "initial-state_part_in_r²SCAN_eV": 0.3, "final-state_part_in_r²SCAN_eV": 0.19}], "in_r²SCAN": {"bader_charge_without_and_with_the_hole_e": [1.29, 1.84], "correction_for_the_hole's_images_already_included_eV": 3.23}}, {"line": "O 1s", "atom": "O11", "which_is": "surface O bonded to H and 2 Zn", "atoms_like_it_with_itself": 2, "bond_lengths_ang": {"H": [0.96], "Zn": [2.03, 2.08]}, "hydrogen_bonds": ["accepted from O, 1.93 Å from the H"], "height_over_the_clean_face's_outermost_heavy_atom_ang": 0.1, "doubt": "Its energy was slow to settle, probably as electrons drifted into a level that the hole pulls down. So every functional's value may include some or all of that transfer, and a measured line may be split, or lie higher. ", "binding_energy_eV": {"r²SCAN": 534.39, "HSE06": 534.31, "PBEsol": 534.53}, "shifts": [{"from": "the substrate's own line", "eV": {"r²SCAN": 1.12, "HSE06": 1.19, "PBEsol": 1.0}, "initial-state_part_in_r²SCAN_eV": 0.15, "final-state_part_in_r²SCAN_eV": 0.97}], "in_r²SCAN": {"bader_charge_without_and_with_the_hole_e": [-1.29, -0.82], "correction_for_the_hole's_images_already_included_eV": 3.28}}], "agreement_of_the_functionals": {"shifts_whose_sign_they_agree_on": 10, "shifts_whose_sign_they_disagree_on": 0, "other_shifts_within_0.1_eV_of_zero_in_one_or_more": 1, "their_mean_span": "0.17 eV, or 8% of the shifts' mean size"}, "clean_face's_top_atoms'_binding_energies_in_r²SCAN_eV": ["O bonded to H and 3 Zn, 0.0 Å deep: 534.63", "Zn bonded to 5 O, 1.1 Å deep: 1024.53", "Zn bonded to 4 O, 1.4 Å deep: 1024.38", "O bonded to 4 Zn, 1.7 Å deep: 533.29", "O bonded to 4 Zn, 2.1 Å deep: 533.06"], "structure": {"about": "In Å, with z along the outward normal. The atoms with lines are numbered, and the rest of the species and the slab's nearest atoms follow.", "cell_ang": [[11.174, 0.0, 0.0], [-5.587, 9.677, 0.0], [0.0, 0.0, 27.0]], "atoms": ["Hf1 0.00 0.00 0.00", "N2 2.12 0.11 -0.91", "C3 1.21 1.36 2.55", "C4 2.80 1.35 -0.53", "N5 0.15 -1.45 1.47", "C6 -2.41 -0.20 -0.43", "C7 -3.74 0.16 1.39", "Zn8 1.86 -0.03 -2.91", "O9 -0.39 1.59 -1.42", "Zn10 -3.82 3.03 -3.21", "O11 -5.07 5.35 -1.78", "C -3.04 0.80 0.38", "C -2.80 -1.47 0.10", "C -3.60 -1.24 1.21", "H -4.26 0.64 2.20", "H -2.92 1.87 0.25", "H -2.10 -0.04 -1.47", "H -2.46 -2.43 -0.26", "H -3.99 -2.00 1.88", "N 0.34 1.50 1.41", "C -0.20 2.84 1.39", "H 2.03 2.11 2.52", "H 0.68 1.53 3.50", "H 1.66 0.37 2.59", "H -0.90 2.99 0.57", "H -0.74 3.07 2.32", "H 0.60 3.60 1.30", "C 2.97 -1.00 -0.48", "H 2.54 -1.96 -0.80", "H 3.99 -0.92 -0.89", "H 3.08 -1.04 0.62", "H 3.79 1.44 -1.03", "H 2.20 2.22 -0.79", "H 3.00 1.39 0.55", "C 0.62 -2.82 1.36", "C -0.51 -1.28 2.75", "H -0.22 -3.54 1.39", "H 1.17 -2.99 0.44", "H 1.28 -3.08 2.20", "H -0.93 -0.28 2.84", "H 0.18 -1.45 3.59", "H -1.34 -1.99 2.85", "H -4.84 4.77 -1.05", "H -0.03 2.49 -1.28", "H 0.04 -2.54 -1.24", "Zn -0.90 1.53 -3.30", "O -2.77 1.47 -3.81", "O 0.15 -0.02 -3.89", "O -5.64 3.27 -3.95", "O -2.75 4.66 -3.63", "Zn -6.41 4.91 -3.24", "O 2.79 -1.74 -3.60", "O 2.80 1.68 -3.64", "Zn -3.83 6.29 -3.17", "O -4.81 1.66 -1.98", "H 6.53 -1.68 -1.04", "O -0.03 -1.60 -1.49", "H -4.68 1.50 -1.03", "Zn -3.92 -0.05 -3.02", "Zn 4.73 1.62 -3.23", "Zn 4.71 -1.71 -3.22", "O -5.58 6.50 -4.03", "H 0.79 4.75 -1.03", "Zn 1.78 3.32 -3.20", "Zn -6.44 8.09 -3.28", "O 6.35 -1.75 -1.99"]}, "run_times": ["the ground state of a slab in VASP, in PBEsol and then r²SCAN and then HSE06, with its answer to a field (152 atoms): 3,856 s on 16 vCPUs (Intel Xeon).", "a core hole of a slab in VASP, in PBEsol and then r²SCAN and then HSE06, 11 runs (152 atoms): 1,918 to 3,149 s each on 16 vCPUs (AMD EPYC, Intel Xeon)."]}